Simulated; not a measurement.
{"formula": "CdGa4Sb4Se", "space_group": "R3m", "property": "point defect", "of": {"defect": "Si on Ga's site", "site": ["Ga", "3a", 0, 0, 0.5979]}, "method": {"name": "r²SCAN+rVV10 supercell at one k-point, searched from several starting structures in PBEsol, corrected for its size, and set against HSE06's band edges", "program": "VASP 6.6.1, with our DFT code for the band edges and the permittivity, and pydefect 0.10.1 for the correction"}, "notes": ["Only the nearest neighbours are listed, so longer bonds may be left out.", "The remaining notes are on the crystal's structure and ground state.", "The ground state's two gaps alone don't show whether spin–orbit coupling has inverted the bands.", "With spin–orbit coupling a gap in r²SCAN+rVV10 is usually too narrow, unless the bands are inverted, so it needn't be nearer the real one than the gap without."], "caution": "Some of these results are doubtful; see the notes after them.", "structure": {"cell": {"a": 4.312, "c": 53.007}, "sites": [["Cd", "3a", 0, 0, 0], ["Ga", "3a", 0, 0, 0.1981], ["Ga", "3a", 0, 0, 0.3986], ["Ga", "3a", 0, 0, 0.5979], ["Ga", "3a", 0, 0, 0.7982], ["Sb", "3a", 0, 0, 0.1481], ["Sb", "3a", 0, 0, 0.5479], ["Sb", "3a", 0, 0, 0.7481], ["Sb", "3a", 0, 0, 0.9478], ["Se", "3a", 0, 0, 0.3526]], "relaxed_in": "r²SCAN+rVV10", "starting_structure": "a calculated one, made by putting other elements into a structure from the Materials Project or the Crystallography Open Database and relaxing it with the learned potential PET-OMat"}, "values": {"host_band_gap_eV": 0.8, "stable_charges": [1, 0], "transition_levels": [{"charges": "+1/0", "above_valence_band_eV": 0.79, "below_conduction_band_eV": 0.01, "kind": "shallow donor"}], "formation_energy_with_fermi_level_at_valence_band_top_eV": {"+1": 0.17, "0": 0.96}, "formation_energy_with_fermi_level_in_mid_gap_eV": 0.57, "growth_for_these_energies": {"favours_the_defect": "most", "chemical_potentials_from_elements_at_0_K_eV": {"Si": 0.0, "Ga": -0.41}, "in_equilibrium_with": ["the phases into which the crystal would decompose, in its place", "elemental Sb", "elemental Si", "solid GaSb from the Materials Project"]}}, "ground_state": {"method": "r²SCAN+rVV10", "program": "our DFT code", "energy_above_hull_meV_per_atom": 7, "magnetic_order": "none"}, "notes_on_the_results": {"notes": ["Charges from +1 to −1 were calculated, in a supercell of 70 atoms whose images lie 11.4 Å apart. There, at one mean-value k-point, away from Γ, VASP relaxed 13 defect structures with PBEsol, and then, with r²SCAN+rVV10, the best at each charge that the defect held. A relaxation stops, often at its first step in the second functional, once it is predicted to gain under 4 meV more in the first or 8 meV in the second, and that gain is counted. One that runs out of steps may have up to 50 meV left. The size correction (after Kumagai and Oba) uses a static permittivity of 13.3, from our DFT code's perturbation theory with r²SCAN. That functional gives this crystal a direct gap of only 0.47 eV, so the permittivity is a rough one, from a coarse k-mesh that avoids the points of high symmetry. Of three sites it is on the one that is lowest at a charge of +1, by 0.24 and 0.34 eV in PBEsol. Its other charges were started only there, and on another site its levels may differ. Of the four sites that Ga has, only three were calculated.", "Aligned by the mean electrostatic potential, HSE06's valence-band top lies 0.13 eV below r²SCAN+rVV10's, and its conduction-band bottom 0.22 eV above r²SCAN+rVV10's, whose gap is 0.44 eV with the supercell's settings. These values leave out spin–orbit coupling, which narrows the ground state's gap by 0.21 eV. Unless it is said below, a deep level stays put while those edges move, so its depth changes by that edge's shift.", "The level (+1/0) is shallow: no deeper state of its electron was found by a search that began in PBEsol, and a hydrogen-like model with a calculated band mass of 0.076 free-electron masses binds it by under 0.01 eV.", "At a charge of +1, it has 4 Sb at 2.59 to 2.63 Å, where Ga had 4 Sb at 2.64 Å.", "These energies put the crystal 7 meV per atom above its competing phases of other formulas, which is within the functional's error, so it is taken as level with them, which narrows the chemical potentials' range or fixes them.", "At a charge of −1 the extra electrons spread widely from each of the search's usual starting structures that settled in PBEsol, whose conduction band lies too low. So four distorted starting structures were relaxed again at a k-point where that band lies 0.45 eV higher. The lowest structure that kept those electrons localised was relaxed in r²SCAN+rVV10 at the usual k-point, and kept them there too.", "With the Fermi level at the valence-band top, the formation energy is 2.87 eV at a charge of −1. By these runs that charge is never stable, and in a larger cell the defect may not keep it.", "The remaining notes are on the crystal's structure and ground state.", "In r²SCAN+rVV10, a gap as narrow as this crystal's is often half the real one, or less."], "on_the_method": {"known_error": "Twenty donors' levels were 0.15 eV from measured ones on average, but the seven deeper than 0.1 eV were 0.4 off and the worst 1.4; formation energies were 0.5 eV off for Schottky and Frenkel pairs, nearly all in halides, and a like calculation of neutral oxygen vacancies was 0.8 eV off."}}, "run_times": {"this_property": ["Our DFT code, r²SCAN single point, 2 runs (10 atoms): 5 s (49 k-points) and 10 s (169 k-points) on 4 vCPUs (AMD EPYC 9R45).", "Our DFT code, r²SCAN single point with band energies, 2 runs (10 atoms, 100 k-points): 11 s (bands at 20 k-points) and 19 s (bands at 55 k-points) on 4 vCPUs.", "Our DFT code, HSE06 single point with band energies (10 atoms, 64 k-points, bands at 3 k-points): 2.7 min on 16 vCPUs (AMD EPYC).", "Our DFT code, r²SCAN single point with band energies (10 atoms, 100 k-points, bands at 4 k-points): 11 s on 4 vCPUs (AMD EPYC).", "Our DFT code, r²SCAN DFPT permittivity and Born charges with their ground state (10 atoms, 25 k-points): 5.5 min on 4 vCPUs (AMD EPYC).", "Our DFT code, r²SCAN DFPT Γ-point phonons with their ground state (10 atoms, 25 k-points): 6.0 min on 16 vCPUs (AMD EPYC).", "pydefect, finite-size charge corrections, 13 runs: 2 to 4 s each on 4 vCPUs (AMD EPYC), summing to 35 s.", "Its runs, timed or not, include those on the perfect crystal, and any on an element, but not those behind its hull of competing phases."]}}